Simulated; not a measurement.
{"formula": "Ba2PdRuO6", "space_group": "I4/m", "property": "orbital make-up of the electronic states", "method": {"name": "r²SCAN, with Löwdin's projections of the states", "program": "our DFT code", "known_error": "In our tests on 61 crystals, our DFT code and VASP agreed within 0.05 eV on a centre and 1 point on a share nine times in ten, but another choice of orbitals often changes a share by 10 to 60% of itself, and typically moves a centre by 0.1 eV, or by 0.3 for an early metal's d and 0.7 for a metal's p."}, "notes": ["Our DFT code projects the states on free atoms' orbitals, made orthogonal by Löwdin's method, and our own script averages over energy, so counts and shares are approximate.", "A shell's centre is the mean energy of the middle 80% of its filled states, over all its element's atoms, and its marks are the means around their 10% and 90% points. Its count includes its share of the bonds, so a formally empty shell has one too.", "What a shell has below the lowest energy that is counted, as in the 2s bands of N, O and F, is left out, so its count can be short.", "Energies are from the Fermi level, and states are counted down to −12 eV, or −17 for Ba 5p. A shell may have gaps between its marks, so its centre is a mean and needn't be a level. Weight in a distant band can pull a mark far out, and the centre too.", "Densities of states are of both spins, and are converged to about 5%, except beside narrow peaks and in dips. Those at the Fermi level are averaged over about 0.1 eV, so beside a steep edge they take in its tail.", "The rest of the states lies in shells that aren't named, such as most elements' outer s, or in no orbital, as between the atoms. Most metals' empty p shells aren't projected on, so their neighbours' counts and shares take in part of that weight.", "The empty d shell of Ba is projected on for the shares, and not for the counts.", "The d shell of Ba is wide enough to take in part of the neighbours' states, so its weight at the Fermi level can be too high.", "These states are calculated without spin–orbit coupling, which would split Ba 5p.", "The remaining notes are on the crystal's structure and ground state.", "Without a U, r²SCAN can turn an insulating oxide or halide with moments into a metal.", "r²SCAN can give a metal moments that are too large, or that the real one lacks, and can choose the wrong order."], "caution": "The crystal's structure or ground state is in some doubt; see the notes after the results.", "structure": {"cell": {"a": 5.444, "c": 9.431}, "sites": [["Ba", "4d", 0, 0.5, 0.25], ["Pd", "2a", 0, 0, 0], ["Ru", "2b", 0, 0, 0.5], ["O", "4e", 0, 0, 0.2963], ["O", "8h", 0.1997, 0.3091, 0]], "relaxed_in": "r²SCAN", "starting_structure": "a calculated one from the Alexandria database"}, "values": {"filled_shells": {"Ba 5p": {"electrons_per_atom": 5.9, "centre_eV": -11.31, "lower_mark_eV": -11.7, "upper_mark_eV": -10.0}, "Pd 4d": {"electrons_per_atom": 8.4, "centre_eV": -2.6, "lower_mark_eV": -5.7, "upper_mark_eV": -0.5}, "Ru 4d": {"electrons_per_atom": 5.5, "centre_eV": -4.67, "lower_mark_eV": -6.7, "upper_mark_eV": -0.6}, "O 2p": {"electrons_per_atom": 5.0, "centre_eV": -3.08, "lower_mark_eV": -6.0, "upper_mark_eV": -0.8}}, "states_at_the_fermi_level_per_eV_per_atom": 0.32, "mean_states_per_eV_per_atom_in_ranges_from_the_fermi_level": {"−1.5 to 0 eV": 0.68, "−0.3 to 0 eV": 0.5, "0 to 0.3 eV": 0.33, "0 to 1.5 eV": 0.29}, "shares_at_the_fermi_level_percent": {"O 2p": 48, "Ru 4d": 29, "Pd 4d": 16, "Ba 5d": 4, "the rest": 3}, "states_at_the_fermi_level_per_eV_per_atom_of_its_element": {"Ba 5d": 0.06, "Pd 4d": 0.52, "Ru 4d": 0.94, "O 2p": 0.26}}, "ground_state": {"method": "r²SCAN", "program": "our DFT code", "energy_above_hull_meV_per_atom": 66, "magnetic_order": "antiferromagnetic"}, "notes_on_the_results": {"notes": ["Within 1.5 eV of the Fermi level the density of states, per eV and atom and averaged over about 0.1 eV, is highest (1.10) at −0.70 eV. It stays above half of that from −1.13 to −0.18 eV. Within 1.5 eV of the Fermi level it is lowest (0.012) at +0.40 eV.", "The remaining notes are on the crystal's structure and ground state.", "The ground state leaves out spin–orbit coupling, which is strong on Ru, and can change or remove the moments, and with them the order and any gap."]}, "run_times": {"this_property": ["Our DFT code, r²SCAN single point with density of states, 2 runs (20 atoms, 180 k-points, 1,089-point k-mesh for the density of states, spin-polarised): 4.3 min each on 16 vCPUs (Intel Xeon).", "Of these, the runs added for the analysis of the shells (methods run: r²SCAN) used 69 vCPU-minutes.", "Of these, the runs added for the analysis of the Fermi level (methods run: r²SCAN) used 70 vCPU-minutes.", "A calculation may also rest on runs that weren't added for it."]}}